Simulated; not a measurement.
{"formula": "PuIr2", "space_group": "Fd-3m", "property": "a calculation that gave no result", "of": {"calculation": "a random alloy's supercell", "settings": {"element": "Pu", "by": "Y", "share": 0.5}}, "method": {"name": "a random alloy's supercell, for the crystal as relaxed in r²SCAN", "program": "dft"}, "notes": ["The remaining notes are on the crystal's structure and ground state.", "A partly filled 5f shell has several states in r²SCAN, and a calculation can end in one that is up to 0.1 eV per atom above the lowest, with another gap and another ranking of the magnetic orders. In our tests, r²SCAN's volumes for metals with moments on plutonium ran from 6% too small to 10% too large.", "The ground state's moments on plutonium are the spins alone, without the orbital moments that spin–orbit coupling brings. The real moments on plutonium, and their order, may be quite different, and in many such metals they vanish.", "DFT can miss strong correlation in the 5f bands of plutonium, so the real states at the Fermi level may be quite different.", "r²SCAN can give a metal moments that are too large, or that the real one lacks, and can choose the wrong order."], "caution": "The crystal's structure or ground state is in some doubt; see the notes after the results.", "structure": {"origin_choice": 2, "cell": {"a": 7.562}, "sites": [["Pu", "8a", 0.125, 0.125, 0.125], ["Ir", "16d", 0.5, 0.5, 0.5]], "relaxed_in": "r²SCAN", "starting_structure": "a measured one from the Crystallography Open Database"}, "ground_state": {"method": "r²SCAN", "program": "dft", "energy_above_hull_meV_per_atom": 0, "magnetic_order": "antiferromagnetic"}, "notes_on_the_results": {"notes": ["It was stopped before it finished.", "The remaining notes are on the crystal's structure and ground state.", "In its magnetic order, a distortion strains the crystal by up to 0.6%, which is averaged out in the structure that is given."]}, "run_times": {"this_calculation": ["The learned potential PET-MAD, first guess at the structure, which DFT may not use (6 atoms): 16 s on 4 vCPUs (AMD EPYC).", "r²SCAN single point, 5 runs (6 atoms): from 7 s (7×7×7 k-mesh, light settings) to 10 s (7×7×7 k-mesh, spin-polarised, light settings) on 4 vCPUs (Intel Xeon), summing to 45 s.", "r²SCAN relaxation (6 atoms, 7×7×7 k-mesh, 5 steps): 12 s on 4 vCPUs (Intel Xeon).", "r²SCAN single point with band energies (6 atoms, 432 k-points, bands at 83 k-points): 10 s on 4 vCPUs (Intel Xeon).", "The learned potential PET-OMat, relaxations of the shaken end members, with the choice of their supercell (48 atoms): 32 s on 4 vCPUs (AMD EPYC).", "icet and the learned potential PET-OMat, search for a special quasirandom structure, and its relaxation to start DFT from (48 atoms): 40 s on 4 vCPUs (AMD EPYC).", "r²SCAN relaxation, with its SCF unconverged, 2 runs (48 atoms, 60 k-points, spin-polarised): 98 min to 1.8 h each on 16 vCPUs.", "r²SCAN relaxation, out of memory (48 atoms, 60 k-points, spin-polarised): 5 s on 32 vCPUs (Intel Xeon).", "Together these used 55 vCPU-hours."]}}